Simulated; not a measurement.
{"fragment": "SiH3Cl", "formula": "SiH3Cl", "covered_by": "PF3*, 7 in the cell, or 4.4 a nm²", "face": "MnP-type RhSi(011)", "about": "Part of a network of reactions for the thermal atomic layer deposition of RhSi on itself. The slab was cut from the crystal at rev-vdW-DF2's lattice (a = 5.570, b = 3.107, c = 6.393 Å), and is 7.0 Å thick, with its lowest 50% of atoms held and Si outermost. In rev-vdW-DF2 it had the lowest surface energy of 38 endings of 9 low-index faces that aren't polar, each in its smallest cell, at chemical potentials midway between those of the film's equilibria with its two neighbouring solids. In rev-vdW-DF2's tests of this slab with Cl, CO and an adatom, a finer k-mesh than the energies' moved an energy of adsorption by up to 0.02 eV (1.2%), and more held layers by 0.05 eV (3.8%), where the percentages are of those energies' mean size. The film is taken to be this form of the crystal, though it may grow in another, or be amorphous.", "method": "Plane-wave PAW DFT in our DFT code. rev-vdW-DF2 made the structures and vibrations, from starts that learned potentials proposed, and r²SCAN+rVV10, optB88-vdW and RPBE are single points on those structures. optB88-vdW is close kin to rev-vdW-DF2, so their agreement shows little. RPBE has no dispersion, so it binds large fragments too weakly, to the slab and to each other. A star marks what is adsorbed. Energies are electronic, with no zero-point energy unless they say so. PET-MAD ran with D3 dispersion. The slab is Rh48Si48, with its lowest 48 atoms held, in a cell of 1.58 nm² by 25 Å, with a dipole correction. Its k-mesh is 2×2 shifted for structures and 2×2 shifted for energies, which are extrapolated from a Gaussian smearing of 0.2 eV. Each energy had a search for lower electronic states. rev-vdW-DF2's also tested for a magnet, and the other methods have spin only where it found one. In a bond or a structure the slab's atoms are marked (s) and the layer's (l), and z is from the slab's highest atom under the layer alone. Atoms count as bonded within 1.22 times the sum of their covalent radii plus 0.1 Å, and hollows of different stacking aren't told apart. Wavenumbers are with the slab held still, so by the reduced mass the stretch of a bond to one of its atoms is too low, by up to about half where that atom is much the lighter. The layer is held still too, so the stretch of a heavy atom's bond to one of its light atoms can be several times too low. The layer's copies are spectators, and whatever the equation names is added to them. Every structure has that same count, which stay whole on the slab but are arranged anew, and its energy is taken against the layer alone, as its own search arranged it, which needn't be the lowest way. What is added can squeeze the spectators into the rest of a small cell, which can cost more than on a wide face at this coverage. Only a metal atom that is added, bare or in a complex, may bond to spectators, and not if one of its ligands is their like. Any other bond to one counts as another species, and so as another step. Whether such a layer would form, or last at a process's temperature, isn't tested here.", "the_layer_alone_in_rev-vdW-DF2": {"copies_by_their_bonds": {"P to 1 Rh": 7}}, "known_errors": ["Against 9 binding energies of H, O and small molecules on Ru, Rh and Ir, derived from measurements, the mean absolute error was 0.33 eV (29% of the mean size) in rev-vdW-DF2, 0.49 (43%) in r²SCAN+rVV10, 0.33 (29%) in optB88-vdW and 0.29 (25%) in RPBE. In rev-vdW-DF2, all of them were too strong. RPBE's error is mostly that of NH₃ and two alkanes, which it binds too weakly or not at all. In rev-vdW-DF2, 7 differences between them of over 0.2 eV (0.61 on average) were 25% off, and 100% had the right sign. So rev-vdW-DF2 missed our pass mark (0.2 eV and 25%, with differences under 50% off and 85% right in sign). Trends between faces are barely tested. No measured case had a halogen, a precursor or a large ligand, or was on Mo or a compound.", "That check is of clean faces. Among spectators only two values were checked, water's binding among O on Ru and CO's barrier to burning among O on Rh (with 0.44 of a layer, against the measured 0.5), and the mean absolute error was 0.18 eV (20% of the mean size) in rev-vdW-DF2, 0.33 (37%) in r²SCAN+rVV10, 0.18 (21%) in optB88-vdW and 0.27 (30%) in RPBE. These are too few for a pass.", "A lower arrangement may exist. A fragment that is no step's reactant has seldom had such a start.", "Of 161 random states and tops on covered faces, a search twice as long from another seed found one lower by over 0.1 eV for 29 (18%), by 1.12 eV at most, and only a higher one for 25. It found one for 1 of the 2 that had none.", "In 14 random cases with no spin in the narrower cells, VASP's r²SCAN+rVV10 gave the saddles' heights over their two ends within 0.008 eV of this program's on average (1.0% of their mean size), and 0.04 eV at worst."], "search": "The learned potential PET-MAD relaxed 56 starts, and then 32 changes to the lowest. The starts brought the free molecule down onto the layer or into a hole in it, or took its poses from the clean face, so a lower form may lie behind a barrier. One more had DFT's state on the clean face, held while the spectators settled. Some were set aside, as a spectator broke up (14 starts). Another learned potential relaxed the lowest again. DFT relaxed 6 of the proposed structures.", "reaction": "SiH3Cl(g) → SiH3Cl*", "its_energy_eV": {"covered": {"rev-vdW-DF2": -0.28, "r²SCAN+rVV10": -0.33, "optB88-vdW": -0.42, "RPBE": 0.3, "range": "0.72 eV, 217% of their mean size (0.14 eV without RPBE)", "signs": "differ, but only by RPBE's"}, "clean": {"rev-vdW-DF2": -0.61, "r²SCAN+rVV10": -0.69, "optB88-vdW": -0.55, "RPBE": 0.08}}, "rise_from_the_clean_face_eV": {"rev-vdW-DF2": 0.33, "r²SCAN+rVV10": 0.36, "optB88-vdW": 0.13, "RPBE": 0.22, "range": "0.23 eV, 88% of their mean size (0.23 eV without RPBE)", "signs": "agree"}, "in_rev-vdW-DF2": {"bonded": "it lies clear of the slab", "bonded_on_the_clean_face": "Si to 1 Rh; H to 1 Rh", "bonds_to_the_slab_Å": "none, and the nearest contact is 3.47 Å", "own_bonds_Å": {"Si1–H2": 1.49, "Si1–H3": 1.49, "Si1–H4": 1.49, "Si1–Cl5": 2.08}, "bader_charge_e": 0.03, "bader_charges_e": {"Si1": 2.69, "H2": -0.64, "H3": -0.64, "H4": -0.64, "Cl5": -0.74}, "work_function_eV": {"the_layer_alone": 5.37, "with_it": 5.07}, "wavenumbers_cm-1": "35 37 53 68 84 116 505 632 636 908 925 926 2183 2199 2204", "to_the_nearest_spectators_Å": ["Cl5–F(l) 3.14", "Cl5–F(l) 3.20", "Cl5–F(l) 3.26"], "structure_Å": "Si1 0.00 0.00 4.92; H2 -1.20 0.78 5.34; H3 1.16 0.29 5.81; H4 -0.29 -1.46 4.89; Cl5 0.52 0.61 3.00; F(l) 1.57 -2.32 2.58; F(l) -0.41 3.65 2.67; F(l) 3.15 2.46 2.46"}, "notes": ["SiH3Cl* is bound differently on the clean face (Si to 1 Rh; H to 1 Rh), so the two faces' values are of unlike states."], "doubts": ["Some of these results are doubtful; see the notes after them."], "notes_on_the_results": {"doubts": ["In rev-vdW-DF2 1 of 6 starts of SiH3Cl* didn't stay as they were. The lowest of those became SiH2Cl* + H*, 0.47 eV above the given state, which may be short-lived.", "In rev-vdW-DF2 3 of 5 starts of SiH3Cl* on the clean face didn't stay as they were. The lowest of those became SiH2* + Cl* + H*, 1.19 eV below the given state, which may be short-lived."]}, "run_times": ["a search for a fragment's layers with the learned potential PET-MAD (144 atoms): 4,945 s on 16 vCPUs (AMD EPYC).", "anneals by molecular dynamics, and relaxations with a learned potential, and not DFT (124 atoms): 67 s on one shared H100.", "relaxations with a learned potential, and not DFT, 2 runs (124 to 129 atoms): 1 to 2 s each on one shared H100.", "rev-vdW-DF2 relaxation of a slab in our DFT code, 10 runs (124 to 129 atoms): 119 to 429 s each on 16 vCPUs (AMD EPYC, Intel Xeon).", "rev-vdW-DF2 single point on a slab in our DFT code, with a search for lower electronic states, 3 runs (124 to 129 atoms): 97 to 423 s each on 16 vCPUs (AMD EPYC, Intel Xeon).", "a search for a fragment's poses with the learned potential PET-MAD (101 atoms): 338 s on 16 vCPUs (AMD EPYC).", "a search for a fragment's poses among spectators with the learned potential PET-MAD (129 atoms): 626 s on 16 vCPUs (Intel Xeon).", "a search for spectators' places around a held fragment with the learned potential PET-MAD (129 atoms): 222 s on 16 vCPUs (AMD EPYC).", "r²SCAN+rVV10 single point on a slab in our DFT code, with a search for lower electronic states, 2 runs (124 to 129 atoms): 180 to 245 s each on 16 vCPUs (AMD EPYC, Intel Xeon).", "optB88-vdW single point on a slab in our DFT code, with a search for lower electronic states, 2 runs (124 to 129 atoms): 51 to 60 s each on 16 vCPUs (AMD EPYC).", "RPBE single point on a slab in our DFT code, with a search for lower electronic states, 2 runs (124 to 129 atoms): 39 to 46 s each on 16 vCPUs (AMD EPYC, Intel Xeon).", "rev-vdW-DF2 force constants of an adsorbate by finite differences in our DFT code (129 atoms): 744 s on 16 vCPUs (AMD EPYC)."]}